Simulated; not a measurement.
{"formula": "BaWO4", "space_group": "P2_1/c", "property": "point defect", "of": {"defect": "Y on Ba's site", "site": ["Ba", "4e", 0.4969, 0.5633, 0.8536]}, "method": {"name": "HSE06 supercell at one k-point, with the atoms held where r²SCAN left them after a search in PBEsol, and corrected for its size", "program": "VASP 6.6.1, with our DFT code for the band gap and the permittivities, and pydefect 0.10.1 for the correction", "known_error": "Twenty donors' levels were 0.13 eV from measured ones on average, but the eight deeper than 0.1 eV were 0.3 off and the worst 1.2."}, "notes": ["Only the nearest neighbours are listed, so longer bonds may be left out.", "In such a compound of W, HSE06's gap may be too wide as well as too narrow, and the levels' depths err with it.", "The remaining notes are on the crystal's structure and ground state.", "A real form can lie above another if it is made at high pressure or temperature. DFT can also misrank two forms, as r²SCAN puts rutile above anatase, and hcp Co above bcc.", "In a wide-gap oxide of Ti, V, Nb, Ta, Mo or W, the gap in r²SCAN is typically 0 to 15% below the measured edge of absorption, by our tests."], "caution": "Some of these results are doubtful; see the notes after them.", "structure": {"cell": {"a": 7.513, "b": 7.168, "c": 14.758, "beta": 116.23}, "sites": [["Ba", "4e", -0.0002, 0.1539, 0.1574], ["Ba", "4e", 0.4969, 0.5633, 0.8536], ["W", "4e", 0.0112, 0.1563, 0.4186], ["W", "4e", 0.4269, 0.5546, 0.5838], ["O", "4e", 0.1237, 0.0736, 0.5746], ["O", "4e", 0.1437, 0.7515, 0.7056], ["O", "4e", 0.1606, 0.1358, 0.974], ["O", "4e", 0.1779, 0.0232, 0.3875], ["O", "4e", 0.2235, 0.7264, 0.5465], ["O", "4e", 0.3797, 0.0856, 0.1718], ["O", "4e", 0.374, 0.1885, 0.83], ["O", "4e", 0.4223, 0.635, 0.4464]], "relaxed_in": "r²SCAN", "starting_structure": "a calculated one from the Materials Project"}, "values": {"host_band_gap_eV": 5.13, "stable_charges": [1, 0], "further_charges_may_be_stable": true, "transition_levels": [{"charges": "+1/0", "above_valence_band_eV": 4.35, "below_conduction_band_eV": 0.79}]}, "ground_state": {"method": "r²SCAN", "program": "our DFT code", "energy_above_hull_meV_per_atom": 35, "magnetic_order": "none"}, "notes_on_the_results": {"notes": ["Charges from +1 to −3 were calculated, in a supercell of 96 atoms whose images lie 10.4 Å apart. There, at one mean-value k-point, away from Γ, VASP relaxed 21 defect structures with PBEsol, and then, with r²SCAN, the best at each charge that the defect held. A relaxation stops, often at its first step in the second functional, once it is predicted to gain under 4 meV more in the first or 8 meV in the second, and that gain is counted. One that runs out of steps may have up to 50 meV left. The size correction (after Kumagai and Oba) uses a static permittivity of 13.5 to 18.4 by axis. Of two sites it is on the one that is lowest at a charge of +1, by 0.39 eV in PBEsol. Its other charges were started only there, and on another site its levels may differ.", "VASP then ran HSE06 on two of the defect's structures and on the perfect cell, with the atoms held. Those are the states that were stable in r²SCAN or might become so, and the hybrid hasn't tested any other charge. The valence-band top is the perfect cell's highest level, moved by r²SCAN's step from its k-point to the true top, and the gap of 5.1 eV is HSE06's by our DFT code. These values leave out spin–orbit coupling, which narrows the ground state's gap by 0.06 eV.", "As the Fermi level rises through the gap, the defect's charge goes from +1 to 0. (+1/0) lies 4.35 eV above the valence-band top and 0.79 eV below the conduction-band bottom. No negative state was found to be stable in the gap (but no starting structure put a second electron into the first one's distortion).", "Counting from the valence-band top, the study from r²SCAN's energies, in the same gap, has (+1/0) at 4.07 eV. That study's energy at a charge of 0 isn't plain r²SCAN's, whose self-interaction tends to spread a carrier. The trapped electron's energy is taken from its orbital, as calculated in the same structure without that carrier.", "At a charge of +1, it has 7 O at 2.31 to 2.54 Å, where Ba had 8 O at 2.57 to 3.11 Å (of which 1 O is now 3.85 Å away), and lies 0.4 Å off the site, and one O atom has moved 0.7 Å towards the defect's site. At a charge of 0, with one unpaired electron and 78% of the atoms' spin on one W, it has 7 O at 2.22 to 2.67 Å, where Ba had 8 O at 2.57 to 3.11 Å (of which 1 O is now 3.88 Å away), and lies 0.4 Å off the site, and one O atom has moved 0.7 Å towards the defect's site.", "With self-interaction taken out, the study in r²SCAN traps an electron 1.06 eV from the conduction-band bottom, at a charge of 0. Methods can differ by half an eV or more on such a carrier, even on one structure.", "At a charge of −1 the extra electrons spread widely from each of the search's usual starting structures that settled in PBEsol, whose conduction band lies too low. A DX centre isn't ruled out.", "The remaining notes are on the crystal's structure and ground state.", "The crystal lies 35 meV per atom above another structure of this formula, one from the Materials Project in space group I4_1/a."]}, "run_times": {"this_property": ["Our DFT code, r²SCAN single point (48 atoms, 18 k-points): 12 s on 16 vCPUs (AMD EPYC).", "Our DFT code, HSE06 single point with band energies (48 atoms, 8 k-points, bands at 1 k-point): 2.3 min on 32 vCPUs (AMD EPYC).", "Our DFT code, r²SCAN single point with band energies (48 atoms, 32 k-points, bands at 4 k-points): 16 s on 16 vCPUs (AMD EPYC).", "Our DFT code, r²SCAN DFPT Γ-point phonons, permittivity and Born charges with their ground state (48 atoms, 18 k-points, further k-points of its own for the field's response): 4.6 min on 16 vCPUs (AMD EPYC).", "pydefect, finite-size charge corrections, 30 runs: 2 to 5 s each on 4 vCPUs, summing to 86 s.", "Its runs, timed or not, include those on the perfect crystal, and the semilocal search for the defect's structures."]}}